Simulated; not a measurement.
{"formula": "CsVO3", "space_group": "Pbcm", "property": "lattice thermal conductivity", "of": {"temperature_K": 300}, "method": {"name": "the phonons' Boltzmann equation with three-phonon, four-phonon and isotope scattering, and wave-like tunnelling between branches, on forces from r²SCAN", "program": "The DFT code, and phono3py 4.13, with our own scripts for the force constants, the four-phonon rates and the isotopes' scattering", "known_error": "In our test of r²SCAN near 300 K on 7 crystals with such strongly damped phonons, it was typically a factor of 1.4 from the measured value, and mostly too low. Our first tests had four-phonon rates from the quartic constants alone. With this record's method, on r²SCAN's or r²SCAN+rVV10's forces from the DFT code, 68 crystals' conductivities near 300 K lay a median of 12% above their measured values, and missed them by a factor of 1.3 on average. Most of those have no molecular ion."}, "notes": ["The conductivity is a mean over directions, for the perfect lattice as it is at 0 K, whether or not that survives to this temperature.", "The force constants were fitted to the forces in 70 randomly displaced supercells, with Born charges found by perturbation theory with r²SCAN.", "The strongest bonds set the cubic forces' share, which says little of a loosely held atom.", "The carriers' medians are weighted by the heat that each mode carries, and that of the free path needn't be the product of the other two. These medians follow whichever modes still carry the heat, so more scattering can raise them.", "The carriers' speed along a direction is only its part that way, and the figures that name no direction are of the mean.", "Branches are counted from the lowest at each wavevector.", "The phonons' mesh has 405 wavevectors, and a listed mode's share of the heat is that of all its equivalent wavevectors together. The modes nearest Γ also stand for the longer waves that the mesh misses, so their shares, and those of the lowest frequencies, depend on the mesh.", "Tunnelling between branches is in the conductivity, and is left out of the shares of the heat and of the medians.", "Wavevectors q are in the reciprocal axes of the conventional cell.", "The remaining notes are on the crystal's structure and ground state.", "In a chromate or an alkali metal's vanadate, the gap in r²SCAN can be too wide, as four were by 15 to 23% in our tests."], "caution": "Some of these results are doubtful; see the notes after them.", "structure": {"cell": {"a": 5.458, "b": 12.305, "c": 5.783}, "sites": [["Cs", "4d", 0.0859, 0.0977, 0.25], ["V", "4d", 0.4494, 0.8279, 0.25], ["O", "4c", 0.4588, 0.25, 0], ["O", "4d", 0.1514, 0.8471, 0.25], ["O", "4d", 0.4102, 0.4451, 0.25]], "relaxed_in": "r²SCAN", "starting_structure": "a measured one from the Crystallography Open Database"}, "values": {"conductivity_W_per_m_K": 1.3, "conductivity_by_axis_W_per_m_K": {"a": 0.55, "b": 0.76, "c": 2.5}, "isotopically_pure_conductivity_W_per_m_K": 1.3, "conductivity_in_100_nm_grains_W_per_m_K": 1.2, "conductivity_by_axis_within_one_100_nm_grain_W_per_m_K": {"a": 0.5, "b": 0.68, "c": 2.4}, "frequency_below_which_heat_is_carried_in_100_nm_grains_cm-1": {"50%": 238, "90%": 808}, "percent_of_heat_by_the_lowest_three_branches_in_100_nm_grains": 18, "lattice_thermal_diffusivity_mm2_per_s": 0.77, "isochoric_heat_capacity_MJ_per_m3_K": 1.65, "heat_carriers": {"median_free_path_nm": 2.8, "median_speed_km_per_s": 2.6, "median_lifetime_ps": 1.1, "percent_of_heat_capacity_that_carries_half_the_heat": 5.3}, "heat_carriers_along_the_best_direction": {"median_speed_km_per_s": 3.3, "median_lifetime_ps": 0.89, "percent_of_heat_capacity_that_carries_half_the_heat": 3.5}, "heat_carriers_along_the_worst_direction": {"median_speed_km_per_s": 1.1, "median_lifetime_ps": 2.1, "percent_of_heat_capacity_that_carries_half_the_heat": 0.82}, "frequency_below_which_heat_is_carried_cm-1": {"50%": 222, "90%": 807}, "percent_of_heat_by_frequency_cm-1": {"0 to 100": 32, "100 to 200": 15, "200 to 300": 15, "300 to 400": 8, "400 to 500": 0, "500 to 600": 1, "600 to 700": 0, "700 to 800": 17, "800 to 900": 9, "over 900": 3}, "percent_of_heat_by_branch": {"1": 7, "2": 9, "3": 6, "4": 1, "5": 1, "6": 1, "7 to 60": 76}, "modes_that_carry_the_most_heat": [{"branch": 2, "at": "q = (0, 1/5, 0)", "equivalent_wavevectors": 2, "frequency_cm-1": 12, "speed_km_per_s": 2.0, "lifetime_ps": 62, "percent_of_heat": 1.9}, {"branch": 2, "at": "q = (0, 0, 1/9)", "equivalent_wavevectors": 2, "frequency_cm-1": 14, "speed_km_per_s": 2.1, "lifetime_ps": 43, "percent_of_heat": 1.8}, {"branch": 50, "at": "q = (0, 1/5, 1/9)", "equivalent_wavevectors": 4, "frequency_cm-1": 770, "speed_km_per_s": 17, "lifetime_ps": 1.1, "percent_of_heat": 1.2}, {"branch": 3, "at": "q = (1/9, 0, 0)", "equivalent_wavevectors": 2, "frequency_cm-1": 18, "speed_km_per_s": 2.6, "lifetime_ps": 16, "percent_of_heat": 1.1}, {"branch": 50, "at": "q = (1/9, 0, 1/9)", "equivalent_wavevectors": 4, "frequency_cm-1": 765, "speed_km_per_s": 16, "lifetime_ps": 0.95, "percent_of_heat": 1.0}, {"branch": 3, "at": "q = (0, 0, 1/9)", "equivalent_wavevectors": 2, "frequency_cm-1": 27, "speed_km_per_s": 3.6, "lifetime_ps": 8.0, "percent_of_heat": 1.0}, {"branch": 50, "at": "q = (1/9, 1/5, 2/9)", "equivalent_wavevectors": 8, "frequency_cm-1": 796, "speed_km_per_s": 9.1, "lifetime_ps": 1.6, "percent_of_heat": 0.9}, {"branch": 1, "at": "q = (1/9, 1/5, 0)", "equivalent_wavevectors": 4, "frequency_cm-1": 12, "speed_km_per_s": 1.4, "lifetime_ps": 28, "percent_of_heat": 0.9}], "heat_capacity_weighted_anharmonic_linewidth_percent_of_frequency": 4.8, "cubic_forces_at_classical_thermal_displacements_percent_of_harmonic": 16, "four_phonon_percent_of_heat_carrying_phonons_scattering": 12, "tunnelling_percent_of_conductivity": 13}, "ground_state": {"method": "r²SCAN", "program": "dft", "energy_above_hull_meV_per_atom": 0, "magnetic_order": "none"}, "notes_on_the_results": {"notes": ["The isotopes' scattering is by Tamura's formula, with each atom's density of modes from our own sum over 16,666 wavevectors, in place of phono3py's widths.", "The four-phonon rates are our own sum of the golden rule. Beside the quartic constants, their amplitude has the cubic ones in second order, which cancel much of the quartic term where stiff bonds swing.", "Resonances, which the three-phonon rates already count, are subtracted from the four-phonon ones, and a rate that then falls below zero is set to zero.", "The conductivity would be 14% higher without four-phonon scattering, and 2% lower in the relaxation-time approximation.", "Our own correction for the longest sound waves, which phono3py's mesh samples poorly, gives 5% of the conductivity.", "The grains' walls are taken to scatter every phonon. The conductivity in grains includes 0.16 W/(m K) of tunnelling, which was calculated again with the walls' scattering added to the modes' widths. The values by axis within one grain include tunnelling.", "Tunnelling isn't calculated again for the mean values without four-phonon scattering and with one isotope of each element, but is held at 0.16 W/(m K).", "By the fitted force constants, the lowest optical mode at Γ is 34 cm⁻¹, moving the atoms mostly along a, with 70% of its kinetic energy on Cs, 16% on V and 14% on O; and the lowest mode of the waves that double the cell, at q = (0, 1/2, 0), is 22 cm⁻¹, moving the atoms mostly along a, with 64% of its kinetic energy on Cs, 19% on V and 17% on O. Under 40 cm⁻¹ the fit can be off by tens of cm⁻¹, and can hide a weak instability. A mode can be low because its atoms are heavy, so these shares needn't show which atom is held most loosely.", "At 300 K its phonons are strongly damped. Heat then also shifts their frequencies, which is left out, and can change the value by a third or more.", "A separate calculation of its harmonic spectrum, by frozen waves, found no imaginary mode at its own wavevectors.", "The remaining notes are on the crystal's structure and ground state.", "Learned potentials relaxed some other structures of this formula and put them higher, and DFT didn't calculate them, so one may still be lower."]}, "run_times": {"this_property": ["Drawing of randomly displaced supercells: 2 s on 4 vCPUs (AMD EPYC).", "r²SCAN single point, 50 runs: from 7 s (80 atoms, 2 k-points) to 25 s (100 atoms, 6 k-points) on 16 vCPUs (AMD EPYC), summing to 11 min.", "r²SCAN single point, 24 runs: from 13 s (60 atoms, 2 k-points) to 23 s (100 atoms, 1 k-point) on 4 vCPUs (AMD EPYC), summing to 7.1 min.", "r²SCAN DFPT permittivity and Born charges with their ground state (20 atoms, 24 k-points, further k-points of its own for the field's response): 8 s on 16 vCPUs (AMD EPYC).", "phono3py and our own script, phonon Boltzmann transport with three-phonon scattering and randomly sampled four-phonon processes, after a fit of force constants to given forces (20 atoms, 405 three-phonon q-points): 11 min on 16 vCPUs (AMD EPYC).", "Together these used 6.5 vCPU-hours."]}}